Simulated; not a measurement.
{"formula": "PdAsS", "space_group": "Pbcn", "property": "refractive index and optical absorption", "method": {"name": "r²SCAN+rVV10 by independent particles, moved to HSE06's gap, without excitons, local fields, phonons or spin–orbit coupling", "program": "dft", "known_error": "In our tests on 54 crystals with direct gaps over 1.2 eV, it missed the refractive index measured below the gap by 3% on average, while Abbe numbers were about a quarter too high, and absorption near the edge was often only half the measured."}, "notes": ["Local fields would lower the index and the absorption most for light polarised perpendicular to its layers. In our tests on four layered semiconductors, that index less the one within the layers was 0.2 to 0.6 too high, so a large birefringence may be half the real one, and a small one many times too small or of the wrong sign.", "The onsets share the error of HSE06's gap. In our tests on nine compounds of Pd, Pt or Ir without moments, none an oxide, fluoride or chloride, HSE06 missed the measured gap by 0.3 eV on average, either way."], "caution": "Some of these results are doubtful; see the notes after them.", "structure": {"cell": {"a": 13.725, "b": 5.842, "c": 5.89}, "sites": [["Pd", "8d", 0.1169, 0.2404, 0.1662], ["As", "8d", 0.0875, 0.3731, 0.7878], ["S", "8d", 0.1563, 0.1287, 0.5388]], "relaxed_in": "r²SCAN+rVV10", "starting_structure": "a guess, made by putting other elements into another crystal's structure, and relaxing or resizing it with learned potentials"}, "values": {"refractive_index_at_long_wavelengths": 3.46, "electronic_permittivity": 12.0, "refractive_index_at_589_nm": 4.36, "refractive_index_at_589_nm_by_polarisation": {"along a": 3.78, "along b": 4.86, "along c": 4.38}, "birefringence_at_long_wavelengths": 0.69, "birefringence_at_589_nm": 1.085, "abbe_number": null, "onset_of_direct_absorption_at_1_per_μm_eV": 1.74, "onset_above_band_gap_eV": 0.28, "onset_of_direct_absorption_at_10_per_μm_eV": 2.08, "direct_absorption_at_589_nm_per_μm": 10, "efficiency_of_an_ideal_solar_cell_0.5_μm_thick_by_direct_absorption_percent": 23.7}, "ground_state": {"method": "r²SCAN+rVV10", "program": "dft", "energy_above_hull_meV_per_atom": 50, "magnetic_order": "none"}, "notes_on_the_results": {"notes": ["Every transition is moved up by 0.70 eV, which makes the least direct gap 1.62 eV, as in HSE06. The band gap in HSE06 is 1.46 eV, and without phonons nothing is absorbed between the two.", "The transition across r²SCAN+rVV10's least direct gap, at Γ, is forbidden or nearly so: its Kane energy 2|p|²/m is under 0.01 eV. The first transition at that point whose mean Kane energy is 1 eV or more lies 2.12 eV higher.", "Some polarisation reaches 1 per μm at 1.68 eV, and at 1.78 eV all of them do, a spread of 0.10 eV. By axis, it is first reached at 1.74 eV along a, 1.78 eV along b and 1.68 eV along c.", "Up to 9 eV, the mean ε₂, smoothed by 0.1 eV, has peaks of 15 at 3.2 eV and 16 at 4.0 eV.", "Light of 589 nm lies above the direct gap, so the index there is the real part of a complex one, which we haven't tested and which can change fast with the wavelength. The mean index rises by 0.1152 from 656 to 486 nm, for an Abbe number of 29.3, which doesn't count, since the crystal absorbs at or near those wavelengths.", "Sunlight (AM1.5G) offers 30.5 mA/cm² above the band gap of 1.46 eV, of which a film 500 nm thick on a mirror, with no reflection at its front, absorbs 22.3 by direct transitions. With only the radiative loss of a perfect absorber with that gap, a film's efficiency would be 23.7%.", "The remaining notes are on the crystal's structure and ground state.", "The crystal lies 50 meV per atom above another structure of this formula, a measured one (COD 9012262) in space group P2_13.", "At its size, the gap in r²SCAN+rVV10 is typically 20 to 40% too narrow, by our tests, and can be under half the real one."]}, "run_times": {"this_property": ["HSE06 single point with band energies (24 atoms, 36 k-points, bands at 8 k-points): 90 s on 32 vCPUs (Intel Xeon).", "r²SCAN+rVV10 single point with independent-particle optics (24 atoms, 72 k-points, 287 bands, k·p interpolation between the k-points): 2.2 min on 16 vCPUs (Intel Xeon).", "r²SCAN+rVV10 single point with independent-particle optics (24 atoms, 72 k-points, 1 k-point for the optics, 74 empty bands): 38 s on 16 vCPUs (Intel Xeon).", "Together these used 93 vCPU-minutes."]}}